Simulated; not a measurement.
{"formula": "LiBiTi2O6", "space_group": "R3", "property": "refractive index and optical absorption", "method": {"name": "r²SCAN with spin–orbit coupling, by independent particles, with the shift that would give HSE06's gap without the coupling, and without excitons, local fields or phonons", "program": "dft", "known_error": "In our tests it missed 15 measured gaps of compounds of Tl, Pb or Bi by 0.4 eV on average, mostly too low, and eight refractive indices were 4% too high."}, "notes": ["Each transition is smeared by 0.1 eV, which limits how well an onset is placed.", "The onsets share the error of HSE06's gap. In our tests on 35 oxides of early transition metals to which it gave over 4 eV, HSE06's gap was always wider than the measured one, mostly an edge of absorption, by 1.0 eV on average.", "The remaining notes are on the crystal's structure and ground state.", "With spin–orbit coupling a gap in r²SCAN is usually too narrow, so it needn't be nearer the real one than the gap without."], "structure": {"cell": {"a": 5.383, "c": 13.684}, "sites": [["Li", "3a", 0, 0, 0], ["Bi", "3a", 0, 0, 0.4799], ["Ti", "3a", 0, 0, 0.2099], ["Ti", "3a", 0, 0, 0.7095], ["O", "9b", 0.0881, 0.3441, 0.2712], ["O", "9b", 0.1058, 0.7645, 0.7734]], "relaxed_in": "r²SCAN", "starting_structure": "a calculated one from the Materials Project"}, "values": {"refractive_index_at_long_wavelengths": 2.39, "electronic_permittivity": 5.71, "refractive_index_at_589_nm": 2.5, "refractive_index_at_589_nm_by_polarisation": {"across c": 2.56, "along c": 2.38}, "birefringence_at_long_wavelengths": 0.153, "birefringence_at_589_nm": 0.177, "abbe_number": 17, "onset_of_direct_absorption_at_1_per_μm_eV": 3.79, "onset_above_band_gap_eV": 0.0, "onset_of_direct_absorption_at_10_per_μm_eV": 4.04, "direct_absorption_at_589_nm_per_μm": 0, "efficiency_of_an_ideal_solar_cell_0.5_μm_thick_by_direct_absorption_percent": 0.3}, "ground_state": {"method": "r²SCAN", "program": "dft", "energy_above_hull_meV_per_atom": 59, "magnetic_order": "none"}, "notes_on_the_results": {"notes": ["Every transition is moved up by 0.83 eV, which without the coupling would make the least direct gap 4.08 eV, as in HSE06. The coupling narrows r²SCAN's least direct gap by 0.29 eV, to 2.96 eV, which the shift makes 3.79 eV. The band gap is taken as 3.79 eV too, since the change in r²SCAN's would leave the one in HSE06 at 3.87 eV, above that direct gap.", "Up to 11 eV, the mean ε₂, smoothed by 0.1 eV, has peaks of 10 at 5.6 eV and 7.1 at 8.0 eV.", "Without the coupling, by the same functional and shift, absorption would reach 1 per μm at 4.08 eV, which is 0.07 eV above its band gap of 4.01 eV; the index at 589 nm would be 2.46; the Abbe number would be 18.3; a film's efficiency would be 0.0%.", "The remaining notes are on the crystal's structure and ground state.", "Without spin–orbit coupling, a wide gap in r²SCAN of an oxide of Bi is typically within about 10% of the measured edge of absorption."]}, "run_times": {"this_property": ["r²SCAN single point (10 atoms, 98 k-points): 7 s on 4 vCPUs (Intel Xeon).", "HSE06 single point with band energies (10 atoms, 50 k-points, bands at 7 k-points): 18 s on 16 vCPUs (Intel Xeon).", "r²SCAN+SOC single point with band energies (10 atoms, 98 k-points, with a search for the band edges over many further k-points): 18 s on 16 vCPUs (Intel Xeon).", "r²SCAN+SOC single point with independent-particle optics (10 atoms, 5×5×5 k-mesh, 20×20×20 k-mesh for the optics, 152 bands): 14 min on 16 vCPUs (Intel Xeon).", "r²SCAN single point with independent-particle optics (10 atoms, 5×5×5 k-mesh, 20×20×20 k-mesh for the optics, 76 bands): 2.0 min on 16 vCPUs (Intel Xeon).", "r²SCAN single point with independent-particle optics (10 atoms, 162 k-points, 81-point k-mesh for the optics, 76 bands, k·p interpolation between the k-points): 49 s on 4 vCPUs (Intel Xeon).", "Together these used 4.4 vCPU-hours."]}}